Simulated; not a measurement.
{"formula": "Sr3CaSb2S", "space_group": "Immm", "property": "electric field gradients and quadrupole couplings", "method": {"name": "r²SCAN+rVV10", "program": "dft", "known_error": "In our tests on 74 crystals, 83 quadrupole couplings of various elements lay typically 10% from the measured ones, and within 25% four times in five, though small ones can be far off."}, "notes": ["The gradients are for atoms at rest. Vzz is the tensor's principal value of largest size. A coupling is the size of eQVzz/h, for the isotope's tabulated quadrupole moment Q (Stone, IAEA, INDC(NDS)-0833, 2021). A site's number counts its element's sites in the structure's order.", "Spin–orbit coupling is left out, which can move the gradients at and beside Sb. In our tests it moved some heavy elements' by next to nothing, and Bi's in Bi₂Se₃ by over half.", "The remaining notes are on the crystal's structure and ground state.", "Without spin–orbit coupling, a narrow gap in r²SCAN+rVV10 of a compound of Sb, Te, Hg or Tl can be too wide as well as too narrow.", "With spin–orbit coupling a gap in r²SCAN+rVV10 is usually too narrow, so it needn't be nearer the real one than the gap without."], "caution": "Some of these results are doubtful; see the notes after them.", "values": {"sites": {"Sr1": {"Vzz_1e21_V_per_m2": -11.0, "asymmetry": 0.15, "isotope": "87Sr", "quadrupole_coupling_size_MHz": 81.0, "highest_NQR_line_MHz": 13.5}, "Sr2": {"Vzz_1e21_V_per_m2": -6.97, "asymmetry": 0.07, "isotope": "87Sr", "quadrupole_coupling_size_MHz": 51.4, "highest_NQR_line_MHz": 8.57}, "Ca": {"Vzz_1e21_V_per_m2": -5.67, "asymmetry": 0.14, "isotope": "43Ca", "quadrupole_coupling_size_MHz": 5.59, "highest_NQR_line_MHz": 1.2}, "Sb": {"Vzz_1e21_V_per_m2": -10.1, "asymmetry": 0.9, "Vzz_axis": "along c (towards a neighbouring Sr)", "isotope": "121Sb", "quadrupole_coupling_size_MHz": 133, "highest_NQR_line_MHz": 35.7}, "S": {"Vzz_1e21_V_per_m2": 3.87, "asymmetry": 0.79, "isotope": "33S", "quadrupole_coupling_size_MHz": 6.5, "highest_NQR_line_MHz": 3.57}}}, "structure": {"cell": {"a": 5.209, "b": 5.393, "c": 17.2}, "sites": [["Sr", "2a", 0, 0, 0], ["Sr", "4j", 0.5, 0, 0.3239], ["Ca", "2c", 0.5, 0.5, 0], ["Sb", "4j", 0.5, 0, 0.1327], ["S", "2d", 0.5, 0, 0.5]], "relaxed_in": "r²SCAN+rVV10", "starting_structure": "a calculated one from the Alexandria database"}, "ground_state": {"method": "r²SCAN+rVV10", "program": "dft", "energy_above_hull_meV_per_atom": 77, "magnetic_order": "none"}, "notes_on_the_results": {"notes": ["By Löwdin's projections, Sb's p orbital along the axis of Vzz holds 1.42 electrons, and the two across it 1.36 each on average. These counts move charge from anions to cations, so they compare only between sites with like neighbours, and to about 0.03 electron. In our tests an imbalance of under 0.2 electron followed the gradient poorly.", "Where the asymmetry is near 1, Vzz's sign and axis say little."]}, "run_times": {"this_property": ["r²SCAN+rVV10 single point with electric field gradients (7 atoms, 147 k-points): 15 s on 4 vCPUs (AMD EPYC).", "r²SCAN+rVV10 single point (7 atoms, 147 k-points): 20 s on 4 vCPUs (AMD EPYC).", "Together these used 2.3 vCPU-minutes."]}}